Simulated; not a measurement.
{"formula": "CsK2SbF6", "space_group": "R3", "property": "spin–orbit splittings at the band edges", "method": {"name": "r²SCAN with spin–orbit coupling", "program": "dft", "known_error": "In our tests on 11 semiconductors with no atom heavier than tellurium, r²SCAN's split-off energies were typically 5% under the measured ones (in Carrier and Wei, arXiv:cond-mat/0403409), while its gaps are usually too narrow, and its spin splittings have had only one test against measurement (Sakano et al., arXiv:1205.3005)."}, "notes": ["The bands, and so the gap, were made self-consistent with spin–orbit coupling, with no atom moved.", "Coordinates of k are in the reciprocal axes of the conventional cell.", "The remaining notes are on the crystal's structure and ground state.", "The gap of a halide in r²SCAN is typically 25 to 35% too narrow, by our tests."], "values": {"r²SCAN_gap_without_the_coupling_eV": 4.95, "r²SCAN_gap_with_the_coupling_eV": 4.92, "valence_top_at": "near k = (0.31, −0.17, 1.47)", "conduction_bottom_at": "zone-boundary point k = (0, 0, 1.5)", "valence_spin_splitting_meV": 2, "conduction_spin_splitting_meV": 0, "conduction_spin_splitting_coefficient_α_eV_Å": "under 0.05"}, "structure": {"cell": {"a": 6.779, "c": 15.4}, "sites": [["Cs", "3a", 0, 0, 0], ["K", "3a", 0, 0, 0.2393], ["K", "3a", 0, 0, 0.747], ["Sb", "3a", 0, 0, 0.5119], ["F", "9b", 0.0104, 0.3533, 0.8095], ["F", "9b", 0.1127, 0.6722, 0.2673]], "relaxed_in": "r²SCAN", "starting_structure": "a calculated one from the Alexandria database"}, "ground_state": {"method": "r²SCAN", "program": "dft", "energy_above_hull_meV_per_atom": 52, "magnetic_order": "none"}, "notes_on_the_results": {"notes": ["Without the coupling, neither edge is a threefold level that lies clear of the other bands, so no split-off energy is given.", "Spins at the valence edge: the band's two branches lie 1.8 meV apart. The edge is a valley away from the k-points at which time reversal makes them meet, so it has no linear coefficient.", "Spins at the conduction edge: the band's two branches lie within 1 meV of each other. Near the zone-boundary point k = (0, 0, 1.5) they have no splitting that is linear in k, or one with a coefficient under 0.05 eV Å. The fit gives about 0.011, which is too small to be resolved here."]}, "run_times": {"this_property": ["r²SCAN+SOC single point with band energies (10 atoms, 50 k-points, with a search for the band edges over many further k-points): 25 s on 16 vCPUs (Intel Xeon)."]}}